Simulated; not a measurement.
{"formula": "Li5Cu(PO4)2", "space_group": "Pm", "property": "relaxed structure and formation energy", "method": {"name": "r²SCAN", "program": "dft", "known_error": "On oxides and halides in our tests, it missed measured formation enthalpies by 0.07 eV per atom and volumes by 1% on average. Its competing phases and elements may have used any of our builds. Put on one zero, their energies agreed within 0.13 meV per atom in nine of ten, but about one magnetic run in fifty ended in another state."}, "notes": ["A learned potential took the relaxation's first steps, and DFT finished it. No distortion of lower symmetry was looked for, except any that an order of spins or orbitals brings, so the crystal may be unstable against one.", "The hull is built from a list of measured and predicted phases of these elements, in the same method. Most of those were relaxed by a learned potential and then loosely by DFT, which in a few left the potential's cell as it was.", "In our tests the cohesive energies of 22 transition metals missed by 0.4 eV per atom on average, and a compound carries its elements' errors in proportion.", "A label such as Li1 counts that element's sites, in the structure's order.", "The formation energy is relative to bcc Li, fcc Cu, black P (measured enthalpies usually start from red P or else from white P, which lies higher) and O₂ molecules.", "The relaxed crystal is itself among the listed phases, one from the Materials Project.", "r²SCAN binds monovalent Cu in oxides too weakly against divalent Cu and the metal, by about 0.1 eV for each Cu atom in our test against measurement. So it makes Cu₂O unstable against CuO and Cu, though the real one is stable.", "r²SCAN puts Cu's and Ag's filled d levels too high, so such a compound's gap is typically 0.8 to 1.5 eV too narrow, and can close."], "structure": {"cell": {"a": 4.913, "b": 6.146, "c": 5.217, "beta": 90.25}, "sites": [["Li", "1a", 0, 0, 0], ["Li", "2c", -0.0008, 0.2538, 0.4857], ["Li", "2c", 0.4965, 0.2503, 0.8344], ["Cu", "1b", 0.4977, 0.5, 0.3507], ["P", "1a", 0.4921, 0, 0.3327], ["P", "1b", 0.9918, 0.5, 0.9783], ["O", "1a", 0.1784, 0, 0.3397], ["O", "1a", 0.594, 0, 0.0538], ["O", "1b", 0.0785, 0.5, 0.2643], ["O", "1b", 0.6784, 0.5, 0.9617], ["O", "2c", 0.1012, 0.2925, 0.8457], ["O", "2c", 0.6034, 0.2016, 0.4781]], "relaxed_in": "r²SCAN", "before_relaxation": {"source": "a calculated one from the Materials Project", "space_group": "Pm", "cell": {"a": 4.975, "b": 6.217, "c": 5.308, "beta": 90.35}, "sites": [["Li", "1a", 0, 0, 0], ["Li", "2c", 0.0001, 0.2539, 0.4822], ["Li", "2c", 0.4986, 0.249, 0.829], ["Cu", "1b", 0.4971, 0.5, 0.3277], ["P", "1a", 0.4909, 0, 0.3298], ["P", "1b", 0.992, 0.5, 0.9742], ["O", "1a", 0.1785, 0, 0.3361], ["O", "1a", 0.5918, 0, 0.0525], ["O", "1b", 0.0772, 0.5, 0.2582], ["O", "1b", 0.6796, 0.5, 0.9564], ["O", "2c", 0.1004, 0.293, 0.8425], ["O", "2c", 0.6014, 0.2016, 0.4736]]}}, "values": {"formation_energy_eV_per_atom": -2.354, "energy_above_hull_meV_per_atom": 29, "cohesive_energy_eV_per_atom": 4.93, "band_gap_eV": 2.46, "gap_is_direct": false, "least_direct_gap_eV": 2.81, "density_g_per_cm3": 3.04, "volume_Å3_per_atom": 9.85, "magnetic_order": "none", "dimensions_of_bonding": 3, "is_polar": true, "nearest_neighbours_Å": {"P–O": 1.54, "Li–O": 1.89, "Cu–O": 2.02}, "neighbours": {"Li1": "4 O (1 at 1.97, 1 at 2.02 and 2 at 2.03 Å) [LiO₄ tetrahedron, angles 104 to 124°]", "Li2 and Li3": "4 O at 1.89 to 1.97 Å [LiO₄ tetrahedron, angles 107 to 115°]", "Cu": "4 O (2 at 2.02, 1 at 2.11 and 1 at 2.22 Å) [CuO₄ tetrahedron, angles 101 to 131°]", "P1 and P2": "4 O at 1.54 to 1.55 Å", "O1, O2 and O5": "1 P at 1.54 to 1.55 Å and 3 Li at 1.95 to 2.03 Å", "O3, O4 and O6": "1 P at 1.54 to 1.55 Å, 2 Li at 1.89 to 1.97 Å and 1 Cu at 2.02 to 2.22 Å"}, "shortest_distances_of_other_pairs_Å": {"Li–Cu": 2.95, "Li–Li": 2.98}, "lowest_mixture_of_other_formulas": [{"formula": "Li3PO4", "space_group": "Pmn2_1", "share_of_atoms": 0.75, "formation_energy_eV_per_atom": -2.588, "structure_is_from": "the Materials Project"}, {"formula": "Li2CuP2O7", "space_group": "C2/c", "share_of_atoms": 0.188, "formation_energy_eV_per_atom": -2.226, "structure_is_from": "the Materials Project"}, {"formula": "Cu", "share_of_atoms": 0.031}, {"formula": "CuO", "space_group": "C2/c", "share_of_atoms": 0.031, "formation_energy_eV_per_atom": -0.771, "structure_is_from": "the Materials Project"}], "energy_above_that_mixture_meV_per_atom": 29}, "notes_on_the_results": {"notes": ["Through its 4 O, Li1 shares corners with 8 Li (Li–O–Li 98 to 102°) and 4 P. Through their 4 O, Li2 and Li3 each share corners with 6 Li (Li–O–Li 98 to 108°), 2 Cu and 4 P. Through its 4 O, Cu shares corners with 8 Li and 4 P. Through its 4 O, each P shares corners with 10 Li and 2 Cu.", "Another structure of this formula, one from the Materials Project in space group P1, is level with the crystal, and has nearly the same volume.", "No moments survive from a start with parallel spins.", "The band gap is indirect, from the zone-boundary point k = (0.5, 0.5, 0) to Γ. The least direct gap lies at Γ. Here k is in the reciprocal axes of the conventional cell."]}, "run_times": {"relaxation_and_ground_state": ["The learned potential PET-MAD, first guess at the structure, which DFT may not use (16 atoms): 15 s on 4 vCPUs (AMD EPYC).", "r²SCAN single point, 2 runs (16 atoms): 18 s (60 k-points, spin-polarised) and 32 s (240 k-points) on 4 vCPUs (Intel Xeon 6975P-C).", "r²SCAN relaxation (16 atoms, 60 k-points, 5 steps): 18 s on 4 vCPUs (Intel Xeon 6975P-C).", "r²SCAN single point with band energies (16 atoms, 60 k-points, bands at 127 k-points): 19 s on 16 vCPUs (Intel Xeon).", "r²SCAN single point with band energies, 2 runs (16 atoms, 60 k-points): 17 s (bands at 17 k-points) and 29 s (bands at 33 k-points) on 4 vCPUs (Intel Xeon).", "Together these used 14 vCPU-minutes."]}}